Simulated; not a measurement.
{"formula": "TlInP2Se6", "space_group": "P-1", "property": "an insulator's optical gap, which is its quasiparticle gap less the exciton's binding", "method": {"name": "G₀W₀ with the Wannier–Mott model, starting from the crystal as relaxed in r²SCAN+rVV10", "program": "dft", "as_run": ["Optical gap by G₀W₀, with the Wannier–Mott model in place of the Bethe–Salpeter equation, in the DFT code, from r²SCAN's states on its structure from r²SCAN+rVV10. Spin–orbit coupling, phonons and the ions' screening are left out."], "by_quantity": ["optical gap: G₀W₀ and the Wannier–Mott model, for the lowest exciton, which may be dark or indirect; estimated for the indirect exciton, with the direct one at 2.46 eV, and with the binding by the Wannier–Mott model"], "in_general": "The lowest singlet exciton's binding energy is taken off G₀W₀'s gap from r²SCAN, which copper can make 1 eV too low. Spin–orbit coupling, phonons and the ions' screening are left out. The result missed 45 measured optical gaps above 3 eV by 0.4 eV on average, against HSE06's 0.8. It was 0.3 eV too high in d⁰ and f⁰ oxides under 5 eV, probably partly because our basis is incomplete, and averaged 0.3 too low above 5 eV. The DFT code calculates the quasiparticle levels and solves the equation. Our own scripts extrapolate both in k-points and basis, subtract the binding from the gap, and use the Wannier–Mott formula for an exciton that is too wide.", "caveats": ["No parameter was fitted to measurement, but r²SCAN is G₀W₀'s usual start here because it came nearest to measured gaps in tests, which may have included this crystal."]}, "notes": ["Optical gap by G₀W₀, with the Wannier–Mott model in place of the Bethe–Salpeter equation, in the DFT code, from r²SCAN's states on its structure from r²SCAN+rVV10. Spin–orbit coupling, phonons and the ions' screening are left out."], "caution": "Some of these results are doubtful; see the notes after them.", "structure": {"cell": {"a": 6.47, "b": 7.585, "c": 12.169, "alpha": 100.61, "beta": 93.65, "gamma": 113.3}, "sites": [["Tl", "2i", 0.185, 0.3244, 0.0385], ["In", "2i", 0.293, 0.0689, 0.5919], ["P", "2i", 0.0689, 0.6562, 0.2958], ["P", "2i", 0.1996, 0.9485, 0.2458], ["Se", "2i", 0.0545, 0.2848, 0.5383], ["Se", "2i", 0.0944, 0.9788, 0.7758], ["Se", "2i", 0.2003, 0.5556, 0.8321], ["Se", "2i", 0.3292, 0.9146, 0.0897], ["Se", "2i", 0.3585, 0.5775, 0.3152], ["Se", "2i", 0.4685, 0.1587, 0.3898]], "relaxed_in": "r²SCAN+rVV10", "starting_structure": "a measured one from the Crystallography Open Database"}, "values": {"optical_gap_by_G₀W₀_and_the_Wannier–Mott_model_in_eV": "2.34 (estimated for the indirect exciton, with the direct one at 2.46 eV, and with the binding by the Wannier–Mott model)", "energy_of_the_lowest_direct_exciton_by_G₀W₀_and_the_Wannier–Mott_model_in_eV": 2.46, "excess_of_the_least_direct_gap_over_the_band_gap_by_G₀W₀_before_the_exciton_in_eV": 0.11, "binding_energy_of_the_exciton_that_the_optical_gap_counts_in_eV": "0.14 (by the Wannier–Mott model)", "band_gap_by_G₀W₀_before_the_exciton_in_eV": 2.48, "is_found_to_have_a_dark_or_weak_lowest_exciton_with_no_bright_line_within_0.4_eV_(counted_as_no_if_its_brightness_isn't_calculated)": false}, "notes_on_the_results": {"notes": ["Band gap by G₀W₀: 2.48 eV, indirect, from the zone-boundary point k = (0, 0.5, 0) to a point near k = (0, −0.09, 0.4). The least direct gap is 2.60 eV, at a point near k = (−0.46, 0.35, 0.39). In r²SCAN+rVV10 the valence-band top is at a point near k = (0.43, −0.39, 0.52), where G₀W₀'s band is too near its own top to tell which is higher. Here k is in the reciprocal axes of the conventional cell.", "The exciton is too wide for the equation's k-meshes, so its binding there isn't settled. The Wannier–Mott model stands in, with r²SCAN's masses and an electronic permittivity of 7.57 by perturbation theory. It gives a binding energy of 0.14 eV. The exciton's brightness isn't calculated.", "Optical gap: 2.34 eV, with a numerical error of about 0.09 eV. That is an estimate of the indirect exciton's energy. Only the direct exciton is calculated, which lies at 2.46 eV, and the indirect one is taken to be bound as strongly. Light makes an indirect exciton only with a phonon, so absorption begins weakly.", "Spin–orbit coupling narrows r²SCAN's gap by 0.03 eV, which isn't included."], "on_the_method": {"caveats": ["The exciton is too wide for the equation's k-meshes, so its binding there isn't settled. The Wannier–Mott model stands in, with r²SCAN's masses and an electronic permittivity of 7.57 by perturbation theory. It gives a binding energy of 0.14 eV.", "Optical gap: 2.34 eV, with a numerical error of about 0.09 eV. That is an estimate of the indirect exciton's energy."], "uncertainty_of_the_calculation": {"optical gap": "0.09 eV"}}}, "run_times": {"this_calculation": ["G₀W₀@r²SCAN quasiparticle energies with their ground state, 2 runs (20 atoms): 30 s (6 k-points, 1,342 bands, 100 eV screening cutoff) and 54 s (2 k-points, 2,713 bands, 165 eV screening cutoff) on 16 vCPUs (AMD EPYC).", "G₀W₀@r²SCAN quasiparticle energies with their ground state, 2 runs (20 atoms): 37 s (12 k-points, 1,342 bands, 100 eV screening cutoff) and 2.2 min (2 k-points, 5,221 bands, 260 eV screening cutoff) on 60 vCPUs (AMD EPYC).", "G₀W₀@r²SCAN quasiparticle energies with their ground state, 2 runs (20 atoms, 2 k-points): 36 s (1,342 bands, 100 eV screening cutoff) and 52 s (1,450 bands, 105 eV screening cutoff) on 4 vCPUs (AMD EPYC).", "r²SCAN+rVV10 single point with band energies (20 atoms, 18 k-points, bands at 7 k-points): 19 s on 16 vCPUs (Intel Xeon).", "r²SCAN single point (20 atoms, 18 k-points): 13 s on 4 vCPUs (AMD EPYC).", "r²SCAN single point (20 atoms, 90 k-points): 65 s on 16 vCPUs (Intel Xeon).", "r²SCAN single point with band energies, 6 runs (20 atoms): from 15 s (90 k-points, bands at 1 k-point) to 48 s (90 k-points, bands at 53 k-points) on 16 vCPUs (AMD EPYC), summing to 2.6 min.", "r²SCAN single point with band energies (20 atoms, 18 k-points, bands at 5 k-points): 13 s on 4 vCPUs (AMD EPYC).", "r²SCAN DFPT permittivity and Born charges with their ground state (20 atoms, 48 k-points, 600-point k-mesh for the field's response in a reduced basis): 18 min on 32 vCPUs (AMD EPYC).", "BSE@r²SCAN singlet and triplet excitons with their ground state and RPA screening, 3 runs (20 atoms, 13 valence and 7 conduction bands, 428 empty bands in the screening, 50 eV screening cutoff): from 69 s (12 k-points) to 7.9 min (30 k-points) on 16 vCPUs (AMD EPYC), summing to 11 min.", "r²SCAN+SOC single point with band energies (20 atoms, 18 k-points, with a search for the band edges over many further k-points): 32 s on 16 vCPUs (AMD EPYC).", "Together these used 17 vCPU-hours."]}}